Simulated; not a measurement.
{"formula": "Ni5Si3", "space_group": "Cmmm", "property": "relaxed structure and formation energy", "method": {"name": "r²SCAN", "program": "dft", "known_error": "On alloys and other crystals with few anions or none in our tests, it missed measured formation enthalpies by 0.05 eV per atom and volumes by 1.5% on average. Its competing phases and elements may have used any of our builds. Put on one zero, their energies agreed within 0.13 meV per atom in nine of ten, but about one magnetic run in fifty ended in another state."}, "notes": ["A learned potential took the relaxation's first steps, and DFT finished it. No distortion of lower symmetry was looked for, except any that an order of spins or orbitals brings, so the crystal may be unstable against one.", "The hull is built from a list of measured and predicted phases of these elements, in the same method. Most of those were relaxed by a learned potential and then loosely by DFT, which in a few left the potential's cell as it was.", "In our tests the cohesive energies of 22 transition metals missed by 0.4 eV per atom on average, and a compound carries its elements' errors in proportion.", "The states at the Fermi level are averaged over about 0.1 eV.", "A label such as Ni1 counts that element's sites, in the structure's order.", "The formation energy is relative to ferromagnetic fcc Ni and diamond Si."], "caution": "Some of these results are doubtful; see the notes after them.", "values": {"formation_energy_eV_per_atom": -0.458, "energy_above_hull_meV_per_atom": 57, "cohesive_energy_eV_per_atom": 5.12, "band_gap_eV": 0.0, "states_at_fermi_level_per_eV_per_atom": 0.4, "unenhanced_sommerfeld_coefficient_mJ_per_K2_per_mol_of_atoms": 0.94, "density_g_per_cm3": 7.35, "volume_Å3_per_atom": 10.67, "magnetic_order": "none", "dimensions_of_bonding": 3, "is_polar": false, "nearest_neighbours_Å": {"Ni–Si": 2.24, "Ni–Ni": 2.42}, "neighbours": {"Ni1": "4 Si at 2.39 Å and 8 Ni (4 at 2.42 and 4 at 2.63 Å) [cuboctahedron]", "Ni2": "6 Ni (2 at 2.42 and 4 at 2.61 Å) and 6 Si (2 at 2.42 and 4 at 2.44 Å) [cuboctahedron]", "Ni3": "6 Si (2 at 2.24, 2 at 2.42 and 2 at 2.50 Å) and 7 Ni (1 at 2.58, 4 at 2.61 and 2 at 2.63 Å)", "Si1": "8 Ni (4 at 2.24 and 4 at 2.42 Å) and 4 Si at 2.82 Å", "Si2": "10 Ni at 2.39 to 2.50 Å and 2 Si at 2.82 Å"}, "lowest_mixture_of_other_formulas": [{"formula": "Ni2Si", "space_group": "Pnma", "share_of_atoms": 0.75, "formation_energy_eV_per_atom": -0.529, "structure_is_from": "the Materials Project"}, {"formula": "NiSi", "space_group": "Pnma", "share_of_atoms": 0.25, "formation_energy_eV_per_atom": -0.475, "structure_is_from": "the Materials Project"}], "energy_above_that_mixture_meV_per_atom": 57}, "structure": {"cell": {"a": 6.326, "b": 7.34, "c": 3.676}, "sites": [["Ni", "2a", 0, 0, 0], ["Ni", "4e", 0.25, 0.25, 0], ["Ni", "4h", 0.2965, 0, 0.5], ["Si", "2b", 0.5, 0, 0], ["Si", "4j", 0, 0.2081, 0.5]], "relaxed_in": "r²SCAN", "before_relaxation": {"source": "a calculated one from the Alexandria database", "space_group": "Cmmm", "cell": {"a": 6.386, "b": 7.45, "c": 3.715}, "sites": [["Ni", "2a", 0, 0, 0], ["Ni", "4e", 0.25, 0.25, 0], ["Ni", "4h", 0.297, 0, 0.5], ["Si", "2b", 0.5, 0, 0], ["Si", "4j", 0, 0.2061, 0.5]]}}, "notes_on_the_results": {"notes": ["Another structure of this formula, one built by analogy with a form of Ni₅Ge₃, in space group C2/c, lies 29 meV per atom below the crystal. That structure has a formation energy of −0.487 eV per atom and 11.2 Å³ per atom, and is listed with 16 atoms in its primitive cell. On its own mesh of k-points, that structure's gap is zero in r²SCAN.", "No lower state came from starting with parallel spins."]}, "run_times": {"relaxation_and_ground_state": ["The learned potential PET-OMat, first guess at the structure, which DFT may not use (8 atoms): 9 s on 4 vCPUs (AMD EPYC).", "r²SCAN single point, 5 runs (8 atoms): from 8 s (360 k-points, light settings) to 16 s (1,000 k-points) on 4 vCPUs (AMD EPYC), summing to 59 s.", "r²SCAN relaxation, 2 runs (8 atoms, 6 steps): 8 s (448 k-points) and 13 s (1,000 k-points) on 16 vCPUs (AMD EPYC).", "r²SCAN single point with band energies (8 atoms, 512 k-points, bands at 418 k-points): 8 s on 16 vCPUs (AMD EPYC).", "Together these used 12 vCPU-minutes."]}}